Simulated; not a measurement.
{"formula": "Ti2CoIr2CuIn2", "space_group": "P-4m2", "property": "magnetocrystalline anisotropy and orbital moments", "method": {"name": "r²SCAN with spin–orbit coupling, in the projected form, by second variation, summed by tetrahedra", "program": "dft", "known_error": "On 20 ferromagnetic metals in our tests, given their measured structures and orders, it had the measured easy direction for 16 and the anisotropy constant within a factor of two for 10, but another order can reverse its sign. r²SCAN has no unique form for spins that can tilt. On 60 random magnets with small cells, in the DFT code but with smearing, older PAW data and coarser k-meshes, the spin–orbit part in its multicollinear form, which we trust less, differed from the projected form's by a median of 21%, and had the other sign for 6. In the projected form, second variation came within 10% of self-consistent runs for 56 of the 58 of those that had both."}, "notes": ["In the calculated order, spins are opposed in all of the Co–Co pairs at 4.42 Å and in none at 6.25 Å. The real crystal's pattern can be another.", "With so heavy an element, second variation can be a third off a self-consistent result.", "The anisotropy is for 0 K, and includes the dipolar energy. We haven't tested the orbital moments against measurements.", "An element's sites are numbered as they come in the structure.", "The remaining notes are on the crystal's structure and ground state.", "r²SCAN puts the magnetic metals Cr, Fe and Co too low in energy beside many of their compounds, so one that has been made can seem unstable, most of all where that element is among its competing phases.", "r²SCAN can give a metal moments that are too large, or that the real one lacks, and can choose the wrong order."], "values": {"anisotropy_constant_MJ_per_m3": -0.23, "anisotropy_energy_meV_per_magnetic_atom": -0.17, "easy_plane_at_right_angles_to": "c", "direction_is_clear_of_the_k_point_error": true, "orbital_moments_μB": {"spins along c": {"Co": 0.045, "Ir2": 0.017}, "spins along a": {"Co": 0.044, "Ir2": 0.027}}}, "structure": {"cell": {"a": 4.416, "c": 6.28}, "sites": [["Ti", "2g", 0, 0.5, 0.2432], ["Co", "1a", 0, 0, 0], ["Ir", "1b", 0.5, 0.5, 0], ["Ir", "1d", 0, 0, 0.5], ["Cu", "1c", 0.5, 0.5, 0.5], ["In", "2g", 0, 0.5, 0.7489]], "relaxed_in": "r²SCAN", "starting_structure": "a calculated one from the Open Quantum Materials Database"}, "ground_state": {"method": "r²SCAN", "program": "dft", "energy_above_hull_meV_per_atom": 54, "magnetic_order": "antiferromagnetic"}, "notes_on_the_results": {"notes": ["Spin–orbit coupling is added to the collinear state by second variation. In r²SCAN the spin moments within atomic spheres are Co ±1.67, Ir2 ±0.12 μB.", "The spins lie in the plane at right angles to c. Along c they cost 0.172 meV per magnetic atom more, so K = −0.225 MJ/m³, to within about 0.045 from the k-points and how they are summed.", "In meV per magnetic atom, the energy along a less that along c is made of −0.177 from spin–orbit coupling in second variation with smearing, +0.001 from removing the smearing and +0.005 from the dipolar fields between the atoms (without a sample's shape). Half the change in each element's spin–orbit energy is Ti +0.038, Co +0.028, Ir −0.259, Cu −0.009, In −0.005. That splits what two elements cause together equally between them, and would add up to the first part if second order were exact.", "Orbital moments are means over a site's atoms, projected on orthogonalised (Löwdin) atomic orbitals, in second variation, and positive where parallel to the atom's spin.", "The dipolar part is summed over the spin density of the run without spin–orbit coupling. It leaves out each atom's field on itself, taking an atom to be all the points that lie nearest to it. With touching spheres as the atoms, it would be +0.004 meV per magnetic atom, in place of +0.005.", "In its projected form, r²SCAN sees the spin density only along the direction that is being tested, so a tilt of the spins away from that direction has no exchange field.", "The finest k-mesh has 1,728 points. The directions' energies are summed on it by tetrahedra, which have no smearing but converge more slowly with the k-mesh. The density, the spin and orbital moments and the elements' shares have a Gaussian smearing of 0.1 eV. The PAW data and the cutoff, of 627 eV, are the defaults of the DFT code."]}, "run_times": {"this_property": ["r²SCAN single point (16 atoms, 216 k-points, spin-polarised): 36 s on 8 vCPUs (Intel Xeon).", "NumPy and SciPy, dipolar sum over the spin density: 5 s on 8 vCPUs (Intel Xeon).", "r²SCAN single point with force-theorem magnetic anisotropy, continued from the converged state (16 atoms, 216 k-points, 1,728-point k-mesh for the non-self-consistent bands, spin-polarised): 7.4 min on 8 vCPUs (Intel Xeon).", "Together these used 64 vCPU-minutes."]}}